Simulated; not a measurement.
{"formula": "LiTl3F6", "space_group": "Fm-3m", "property": "band gap", "method": {"name": "HSE06, without phonons or spin–orbit coupling, but for the values that name the coupling", "program": "dft"}, "notes": ["The change that spin–orbit coupling makes to the gap is from HSE06 made self-consistent with it."], "values": {"band_gap_eV": 4.31, "gap_type": "direct", "valence_top_at": "X", "conduction_bottom_at": "X", "least_direct_gap_eV": 4.31, "band_gap_with_spin_orbit_eV": 4.26, "least_direct_gap_with_spin_orbit_eV": 4.26}, "structure": {"cell": {"a": 8.49}, "sites": [["Li", "4a", 0, 0, 0], ["Tl", "4b", 0.5, 0.5, 0.5], ["Tl", "8c", 0.25, 0.25, 0.25], ["F", "24e", 0.244, 0, 0]], "relaxed_in": "r²SCAN", "starting_structure": "a calculated one from the Open Quantum Materials Database"}, "ground_state": {"method": "r²SCAN", "program": "dft", "energy_above_hull_meV_per_atom": 10, "band_gap_eV": 3.53, "band_gap_with_spin_orbit_eV": 3.48, "magnetic_order": "none"}, "notes_on_the_results": {"notes": ["The remaining notes are on the crystal's structure and ground state.", "The crystal's relaxation began in space group I4/m with 10 atoms in the primitive cell, and ended within 0.03 Å of the higher symmetry of space group Fm-3m."], "on_the_method": {"known_error": "In our tests on ten ionic halides to which it gave 4 to 6 eV, HSE06 was 1.1 to 2.6 eV narrower than the measured band gap."}}, "run_times": {"this_property": ["HSE06 single point with band energies, 2 runs (10 atoms, 3×3×3 k-mesh): 16 s (bands at 7 k-points) and 16 s (bands at 1 k-point) on 16 vCPUs (Intel Xeon).", "HSE06+SOC single point with band energies (10 atoms, 3×3×3 k-mesh, bands at 1 k-point): 33 s on 16 vCPUs (Intel Xeon).", "Together these used 17 vCPU-minutes."]}}